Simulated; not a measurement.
{"formula": "SrCd3O4", "space_group": "Cmmm", "property": "effective masses", "method": {"name": "r²SCAN without spin–orbit coupling or phonons, as the bare bands' conductivity masses, averaged over each edge's carriers at 300 K", "program": "The DFT code and BoltzTraP2 26.3.1"}, "notes": ["A carrier's mass is the harmonic mean over directions.", "The distance to the next band is the least at one k-point, among the states within 0.1 eV of the edge.", "Coordinates of k are in the reciprocal axes of the conventional cell.", "The remaining notes are on the crystal's structure and ground state.", "The gap of an oxide of Zn, Cd, In or tetravalent Sn in r²SCAN is often half the real one."], "caution": "Some of these results are doubtful; see the notes after them.", "structure": {"cell": {"a": 6.768, "b": 9.601, "c": 3.43}, "sites": [["Sr", "2a", 0, 0, 0], ["Cd", "2b", 0.5, 0, 0], ["Cd", "4f", 0.25, 0.25, 0.5], ["O", "4h", 0.2612, 0, 0.5], ["O", "4i", 0, 0.2567, 0]], "relaxed_in": "r²SCAN", "starting_structure": "a calculated one, made by putting other elements into a structure from the Materials Project or the Crystallography Open Database and relaxing it with the learned potential PET-OMat"}, "values": {"electron_mass_mₑ": 0.19, "electron_density_of_states_mass_mₑ": 0.18, "effective_density_of_conduction_states_at_300_K_per_cm3": 2e+18, "conduction_bottom_at": "Γ", "distance_to_the_next_conduction_band_eV": 4.61, "hole_mass_mₑ": 0.99, "hole_masses_by_direction_mₑ": {"along b": 0.57, "along c": 1.5, "along a": 1.6}, "hole_density_of_states_mass_mₑ": 3.0, "effective_density_of_valence_states_at_300_K_per_cm3": 1.3e+20, "valence_top_at": "zone-boundary point k = (0, 1, 0.5)", "distance_to_the_next_valence_band_eV": 0.07}, "ground_state": {"method": "r²SCAN", "program": "dft", "energy_above_hull_meV_per_atom": 22, "magnetic_order": "none"}, "notes_on_the_results": {"notes": ["The valence band comes within 0.02 eV of its top at Γ too.", "The gap of these bands, 0.66 eV, is well under HSE06's with spin–orbit coupling, 1.43, so a light band's mass is probably too light."], "on_the_method": {"known_error": "These bands' gap is far from HSE06's, which our tests don't cover, and a light band's mass can then be off by a factor of two or more."}}, "run_times": {"this_property": ["r²SCAN single point with band energies, 2 runs (8 atoms, 224 k-points): 15 s (bands at 88 k-points) and 19 s (bands at 81 k-points) on 4 vCPUs (Intel Xeon).", "r²SCAN single point with band energies, 4 runs (8 atoms, 224 k-points): from 4 s to 7 s (both of those: bands at 320 k-points) on 16 vCPUs, summing to 25 s.", "BoltzTraP2, band interpolation and Boltzmann transport (8 atoms, 5 bands, 687 irreducible k-points): 30 s on 4 vCPUs (AMD EPYC).", "Together these used 11 vCPU-minutes."]}}